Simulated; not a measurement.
{"formula": "V2O3", "space_group": "P1", "property": "band gap", "method": {"name": "HSE06, without phonons or spin–orbit coupling", "program": "dft", "known_error": "In our tests on seven magnetic oxides of Ti or V, HSE06's gap was 0.9 to 2.2 eV wider than the measured one."}, "notes": ["Whether the gap is direct is judged in the zone of the magnetic cell, which is twice as large as the crystal's primitive cell and folds its bands.", "Excitations within a partly filled d shell can absorb light far below this gap.", "The remaining notes are on the crystal's structure and ground state.", "r²SCAN+U can choose the wrong magnetic order, or give one to a crystal that really has none."], "caution": "The crystal's structure or ground state is in some doubt; see the notes after the results.", "values": {"band_gap_eV": 2.92, "gap_type": "indirect, but nearly direct", "least_direct_gap_eV": 2.94, "sizes_of_the_largest_moments_within_atomic_spheres_μB": {"V": 1.54}}, "measured": ["Measured on V2O3 (monoclinic, antiferromagnetic insulator, C2/c): band gap 0.75 eV (single crystal, optical conductivity).", "Measured on V2O3 (phase not stated): band gap 0.6 eV (approximate, insulating phase below about 150 K).", "Measured on V2O3 (C2/c): band gap 0.6 eV (at an unstated temperature).", "Measured on V2O3 (monoclinic, C2/c): optical gap 0.66 eV (low-temperature insulating phase).", "Measured on V2O3 (phase not stated): ordered moment 1.2 μB (for V, antiferromagnetic insulating phase).", "Measured on V2O3 (phase not stated): ordered moment 1.2 μB (for V, antiferromagnetic phase).", "Measured on V2O3 (monoclinic, C2/c): ordered moment 1.2 μB (for V, low-temperature insulating phase)."], "structure": {"cell": {"a": 3.033, "b": 6.519, "c": 7.662, "alpha": 79.9, "beta": 89.86, "gamma": 76.57}, "sites": [["V", "1a", 0, 0, 0], ["V", "1a", 0.056, 0.8999, 0.6571], ["V", "1a", 0.3322, 0.3486, 0.6134], ["V", "1a", 0.377, 0.2486, 0.2712], ["V", "1a", 0.6352, 0.6873, 0.3154], ["V", "1a", 0.6982, 0.5614, 0.9532], ["O", "1a", 0.1529, 0.7013, 0.4759], ["O", "1a", 0.1603, 0.6262, 0.1341], ["O", "1a", 0.2273, 0.55, 0.7924], ["O", "1a", 0.4767, 0.0561, 0.5143], ["O", "1a", 0.5083, 0.9728, 0.1756], ["O", "1a", 0.568, 0.8711, 0.8594], ["O", "1a", 0.8156, 0.378, 0.4119], ["O", "1a", 0.8587, 0.2773, 0.0956], ["O", "1a", 0.9097, 0.1935, 0.7572]], "relaxed_in": "r²SCAN+U (U = 1 eV on V)", "starting_structure": "a calculated one from the Materials Project"}, "ground_state": {"method": "r²SCAN+U", "program": "dft", "energy_above_hull_meV_per_atom": 65, "band_gap_eV": 1.44, "magnetic_order": "antiferromagnetic"}, "notes_on_the_results": {"notes": ["The remaining notes are on the crystal's structure and ground state.", "The crystal's structure is within 0.1 Å of space group C2.", "The crystal lies 65 meV per atom above another structure of this formula, a measured one (COD 1532125) in space group C2/c."]}, "run_times": {"this_property": ["HSE06 single point with band energies (30 atoms, 24 k-points, bands at 4 k-points, spin-polarised): 72 s on 16 vCPUs (AMD EPYC)."]}}